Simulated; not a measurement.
{"formula": "LaZnSbO", "space_group": "P4/nmm", "property": "elastic stiffness", "method": {"name": "r²SCAN, from the stresses under strains of about 1% with the atoms relaxed, at 0 K", "program": "dft", "known_error": "In our tests of r²SCAN on semiconductors and insulators without moments, the bulk modulus was typically 6% from the measured one (167 crystals), and the shear modulus 4%, mostly too high (57)."}, "notes": ["The constants are the independent ones, in Voigt's notation, with x along a and y in the plane of a and b.", "The first three moduli are a polycrystal's, as Hill's means of Reuss's and Voigt's bounds, and they give the sound speeds and the Debye temperature. The hydrostatic bulk modulus is a single crystal's, in the limit of zero pressure. The minimum conductivity is Cahill's estimate of what vibrations alone would carry in the same solid fully disordered, at high temperature, and isn't the crystal's.", "An elastically stable crystal can still have unstable vibrations.", "The values leave out spin–orbit coupling.", "The remaining notes are on the crystal's structure and ground state.", "With spin–orbit coupling a gap in r²SCAN is usually too narrow, so it needn't be nearer the real one than the gap without."], "caution": "The crystal's structure or ground state is in some doubt; see the notes after the results.", "values": {"bulk_modulus_GPa": 66.1, "shear_modulus_GPa": 27.3, "young_modulus_GPa": 71.9, "poisson_ratio": 0.32, "elastically_stable": true, "elastic_constants_GPa": {"C11": 150, "C12": 32.6, "C13": 40.7, "C33": 84.4, "C44": 14.9, "C66": 35.7}, "density_g_per_cm3": 6.62, "hydrostatic_bulk_modulus_GPa": 64.2, "bulk_modulus_bounds_GPa": [64.2, 68.0], "shear_modulus_bounds_GPa": [23.5, 31.1], "universal_anisotropy_index": 1.7, "bulk_over_shear_modulus": 2.42, "young_moduli_along_x_y_z_GPa": [129, 129, 66.2], "linear_compressibilities_along_x_y_z_per_TPa": [3.62, 3.62, 8.36], "longitudinal_sound_speed_km_per_s": 3.93, "transverse_sound_speed_km_per_s": 2.03, "mean_sound_speed_km_per_s": 2.27, "debye_temperature_K": 244, "minimum_lattice_thermal_conductivity_W_per_m_K": 0.58}, "structure": {"origin_choice": 2, "cell": {"a": 4.228, "c": 9.602}, "sites": [["La", "2c", 0.25, 0.25, 0.3796], ["Zn", "2a", 0.75, 0.25, 0], ["Sb", "2c", 0.25, 0.25, 0.8226], ["O", "2b", 0.75, 0.25, 0.5]], "relaxed_in": "r²SCAN", "starting_structure": "a calculated one from the Materials Project"}, "ground_state": {"method": "r²SCAN", "program": "dft", "energy_above_hull_meV_per_atom": 0, "magnetic_order": "none"}, "notes_on_the_results": {"notes": ["The remaining notes are on the crystal's structure and ground state.", "In r²SCAN, a gap as narrow as this crystal's is often half the real one, or less."]}, "run_times": {"this_property": ["r²SCAN relaxation in a fixed cell for the elastic constants, 5 runs (8 atoms, 1,792 k-points): from 20 s (3 steps) to 2.5 min (6 steps) on 16 vCPUs (AMD EPYC), summing to 7.2 min.", "r²SCAN single point for the elastic constants (8 atoms, 1,792 k-points): 8 s on 16 vCPUs (AMD EPYC).", "Together these used 2.0 vCPU-hours."]}}